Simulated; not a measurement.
{"formula": "Ba2(O2)F2", "space_group": "P2_1/c", "property": "Bader charges", "method": {"name": "r²SCAN, with Bader's analysis of the density", "program": "our DFT code", "known_error": "In our tests on over 100 crystals, our DFT code's and VASP's mean charges of an element differed by 0.01 e in the median, and by about 0.3 e at most, in perchlorates, where our DFT code's match a calculation with all the electrons."}, "notes": ["A Bader charge is not an oxidation state: in a salt it's usually smaller, and in an alloy it also counts how the atoms share the space.", "Our own script averages the atoms' charges, and gives any maximum of the density on a bond between two like atoms of a non-metal or metalloid to those atoms.", "The remaining notes are on the crystal's structure and ground state.", "The gap in r²SCAN is typically 20 to 30% too narrow, by our tests."], "caution": "The crystal's structure or ground state is in some doubt; see the notes after the results.", "structure": {"cell": {"a": 6.522, "b": 5.544, "c": 6.313, "beta": 98.67}, "sites": [["Ba", "4e", 0.248, 0.0101, 0.2773], ["O", "4e", 0.4624, 0.1193, 0.9569], ["F", "4e", 0.0137, 0.747, 0.9984]], "relaxed_in": "r²SCAN", "starting_structure": "a calculated one from the Alexandria database"}, "values": {"mean_charges_e": {"Ba": 1.65, "O": -0.8, "F": -0.85}, "mean_basin_volumes_Å3": {"Ba": 24.7, "O": 16.1, "F": 15.6}}, "ground_state": {"method": "r²SCAN", "program": "our DFT code", "energy_above_hull_meV_per_atom": 94, "magnetic_order": "none"}, "notes_on_the_results": {"notes": ["The remaining notes are on the crystal's structure and ground state.", "Another structure of this formula, one from OQMD in space group C2/m, lies 76 meV per atom below the crystal."]}, "run_times": {"this_property": ["Our DFT code, r²SCAN single point with Bader charges (12 atoms, 168 k-points): 26 s on 4 vCPUs (Intel Xeon)."]}}